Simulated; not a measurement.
{"formula": "Cu3P4S3Br3", "space_group": "Pnma", "property": "point defect", "of": {"defect": "Se on Br's site", "site": ["Br", "8d", 0.1959, 0.0488, 0.836]}, "method": {"name": "DD-RSH-CAM supercell at one k-point, with the atoms held where r²SCAN left them after a search in PBEsol, and corrected for its size", "program": "VASP 6.6.1, with our DFT code for the band gap and the permittivities, and pydefect 0.10.1 for the correction", "known_error": "Four deep acceptors' levels were 0.4 to 1.2 eV deeper than measured."}, "notes": ["Only the nearest neighbours are listed, so longer bonds may be left out.", "The remaining notes are on the crystal's structure and ground state.", "r²SCAN binds monovalent Cu in halides too weakly against divalent Cu and the metal, by 0.3 to 0.5 eV for each Cu atom in our tests against measurement. So it makes the real CuCl, CuBr and CuI unstable, and halides with less Cu too stable.", "r²SCAN puts Cu's and Ag's filled d levels too high, so such a compound's gap is typically 0.6 to 1.1 eV too narrow, and can close."], "caution": "Some of these results are doubtful; see the notes after them.", "structure": {"cell": {"a": 18.899, "b": 9.852, "c": 6.611}, "sites": [["Cu", "4c", 0.1335, 0.25, -0.0224], ["Cu", "8d", 0.1843, 0.0172, 0.4688], ["P", "4c", 0.0232, 0.25, 0.8982], ["P", "4c", 0.3508, 0.25, 0.5622], ["P", "8d", 0.1147, 0.6345, 0.3373], ["S", "4c", 0.4415, 0.25, 0.3818], ["S", "8d", 0.0086, 0.5856, 0.2837], ["Br", "4c", 0.1566, 0.25, 0.3414], ["Br", "8d", 0.1959, 0.0488, 0.836]], "relaxed_in": "r²SCAN", "starting_structure": "a calculated one from the Materials Project"}, "values": {"host_band_gap_eV": 3.67, "stable_charges": [1, 0, -1], "transition_levels": [{"charges": "+1/0", "above_valence_band_eV": 0.08, "below_conduction_band_eV": 3.59}, {"charges": "0/-1", "above_valence_band_eV": 1.88, "below_conduction_band_eV": 1.79}]}, "ground_state": {"method": "r²SCAN", "program": "our DFT code", "energy_above_hull_meV_per_atom": 14, "magnetic_order": "none"}, "notes_on_the_results": {"notes": ["Charges from +1 to −1 were calculated, in a supercell of 104 atoms whose images lie 11.9 Å apart. There, at one mean-value k-point, away from Γ, VASP relaxed ten defect structures with PBEsol, and then, with r²SCAN, the best at each charge that the defect held. A relaxation stops, often at its first step in the second functional, once it is predicted to gain under 4 meV more in the first or 8 meV in the second, and that gain is counted. One that runs out of steps may have up to 50 meV left. The size correction (after Kumagai and Oba) uses a static permittivity of 5.8 to 7.4 by axis. Of two sites it is on the one that is lowest at a charge of −1, by 0.15 eV in PBEsol. Its other charges were started only there, and on another site its levels may differ.", "VASP then ran DD-RSH-CAM on three of the defect's structures and on the perfect cell, with the atoms held. Those are the states that were stable in r²SCAN or might become so, and the hybrid hasn't tested any other charge. The valence-band top is the perfect cell's highest level, moved by r²SCAN's step from its k-point to the true top, and the gap of 3.7 eV is DD-RSH-CAM's by our DFT code. DD-RSH-CAM's share of exact exchange falls from 100% at short range to 19% at long range, which is the inverse of the crystal's electronic permittivity, and is half way between at 0.4 Å. In our tests DD-RSH-CAM gives Cu₂O its measured gap, but makes those of CuCl, CuBr and CuI 0.5 to 0.8 eV too wide.", "As the Fermi level rises through the gap, the defect's charge goes from +1 to 0, then −1. (+1/0) lies 0.08 eV above the valence-band top and 3.59 eV below the conduction-band bottom. (0/−1) lies 1.88 eV above the valence-band top and 1.79 eV below the conduction-band bottom.", "Counting from the valence-band top, the study from r²SCAN's energies, in HSE06's gap of 2.7 eV, has (+1/0) at 0.37 eV; (0/−1) at 1.31 eV. That puts (+1/0) 2.34 eV and (0/−1) 1.40 eV below HSE06's conduction-band bottom. Not all of that study's levels are settled.", "At a charge of −1, it has 3 Cu at 2.34 Å, where Br had 3 Cu at 2.46 to 2.51 Å, and lies 0.3 Å off the site. At a charge of 0, with one unpaired electron and 61% of the atoms' spin on one Se, it has 3 Cu at 2.30 Å, where Br had 3 Cu at 2.46 to 2.51 Å. At a charge of +1, it has 3 Cu at 2.28 to 2.33 Å, where Br had 3 Cu at 2.46 to 2.51 Å.", "The level (+1/0) lies so near the valence-band top that the charge +1 may not be stable."]}, "run_times": {"this_property": ["Our DFT code, r²SCAN DFPT permittivity and Born charges with their ground state (52 atoms, 12 k-points, further k-points of its own for the field's response): 3.5 min on 16 vCPUs (AMD EPYC).", "Our DFT code, RPA@r²SCAN dielectric matrix at one q-point with its ground state (52 atoms, 2 k-points, 5,135 empty bands, 100 eV screening cutoff): 11 min on 16 vCPUs (AMD EPYC).", "Our DFT code, DD-RSH-CAM single point (52 atoms, 4 k-points): 4.8 min on 32 vCPUs (Intel Xeon).", "Our DFT code, DD-RSH-CAM's screened stand-in single point with band energies (52 atoms, 4 k-points, bands at 1 k-point): 8.2 min on 32 vCPUs (Intel Xeon).", "Our DFT code, r²SCAN single point (52 atoms, 8 k-points): 27 s on 4 vCPUs (AMD EPYC).", "Our DFT code, HSE06 single point with band energies (52 atoms, 4 k-points, bands at 1 k-point): 3.5 min on 32 vCPUs (AMD EPYC).", "Our DFT code, r²SCAN single point with band energies (52 atoms, 30 k-points, bands at 4 k-points): 26 s on 16 vCPUs (AMD EPYC).", "Our DFT code, r²SCAN DFPT Γ-point phonons, permittivity and Born charges with their ground state (52 atoms, 12 k-points, further k-points of its own for the field's response): 5.8 min on 16 vCPUs (AMD EPYC).", "pydefect, finite-size charge corrections, 11 runs: 2 to 4 s each on 4 vCPUs, summing to 27 s.", "Its runs, timed or not, include those on the perfect crystal, and the semilocal search for the defect's structures."]}}